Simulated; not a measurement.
{"formula": "YMgPd2In4", "space_group": "Amm2", "property": "orbital make-up of the electronic states", "method": {"name": "r²SCAN, with Löwdin's projections of the states", "program": "our DFT code", "known_error": "In our tests on 61 crystals, our DFT code and VASP agreed within 0.05 eV on a centre and 1 point on a share nine times in ten, but another choice of orbitals often changes a share by 10 to 60% of itself, and typically moves a centre by 0.1 eV, or by 0.3 for an early metal's d and 0.7 for a metal's p."}, "notes": ["Our DFT code projects the states on free atoms' orbitals, made orthogonal by Löwdin's method, and our own script averages over energy, so counts and shares are approximate.", "A shell's centre is the mean energy of the middle 80% of its filled states, over all its element's atoms, and its marks are the means around their 10% and 90% points. Its count includes its share of the bonds, so a formally empty shell has one too.", "Energies are from the Fermi level, and states are counted down to −12 eV, or −17 for Y 4d, In 5s and In 5p. A shell may have gaps between its marks, so its centre is a mean and needn't be a level. Weight in a distant band can pull a mark far out, and the centre too.", "Densities of states are of both spins, and are converged to about 5%, except beside narrow peaks and in dips. Those at the Fermi level are averaged over about 0.1 eV, so beside a steep edge they take in its tail.", "The rest of the states lies in shells that aren't named, such as most elements' outer s, or in no orbital, as between the atoms. Most metals' empty p shells aren't projected on, so their neighbours' counts and shares take in part of that weight.", "The d shell of Y is wide enough to take in part of the neighbours' states, so its weight in the filled states and at the Fermi level can be too high.", "These states are calculated without spin–orbit coupling, which would split In 5p."], "values": {"filled_shells": {"Y 4d": {"electrons_per_atom": 2.0, "centre_eV": -2.43, "lower_mark_eV": -6.2, "upper_mark_eV": -0.3}, "Pd 4d": {"electrons_per_atom": 9.3, "centre_eV": -3.47, "lower_mark_eV": -4.6, "upper_mark_eV": -2.3}, "In 5s": {"electrons_per_atom": 1.1, "centre_eV": -5.99, "lower_mark_eV": -8.4, "upper_mark_eV": -1.7}, "In 5p": {"electrons_per_atom": 2.3, "centre_eV": -3.01, "lower_mark_eV": -6.8, "upper_mark_eV": -0.5}}, "states_at_the_fermi_level_per_eV_per_atom": 0.36, "mean_states_per_eV_per_atom_in_ranges_from_the_fermi_level": {"−1.5 to 0 eV": 0.44, "−0.3 to 0 eV": 0.4, "0 to 0.3 eV": 0.35, "0 to 1.5 eV": 0.32}, "shares_at_the_fermi_level_percent": {"In 5p": 48, "Y 4d": 24, "Pd 4d": 10, "In 5s": 8, "the rest": 11}, "states_at_the_fermi_level_per_eV_per_atom_of_its_element": {"Y 4d": 0.68, "Pd 4d": 0.14, "In 5s": 0.055, "In 5p": 0.35}}, "structure": {"cell": {"a": 7.628, "b": 4.39, "c": 10.251}, "sites": [["Y", "2a", 0, 0, 0], ["Mg", "2b", 0.5, 0, 0.1362], ["Pd", "2a", 0, 0, 0.2833], ["Pd", "2b", 0.5, 0, 0.8598], ["In", "4c", 0.2058, 0, 0.708], ["In", "4c", 0.3037, 0, 0.4271]], "relaxed_in": "r²SCAN", "starting_structure": "a calculated one from the Open Quantum Materials Database"}, "ground_state": {"method": "r²SCAN", "program": "our DFT code", "energy_above_hull_meV_per_atom": 29, "magnetic_order": "none"}, "notes_on_the_results": {"notes": ["Within 1.5 eV of the Fermi level the density of states, per eV and atom and averaged over about 0.1 eV, is highest (0.48) at −1.20 eV. Within 1.5 eV of the Fermi level it is lowest (0.27) at +1.15 eV."]}, "run_times": {"this_property": ["Our DFT code, r²SCAN single point with density of states (8 atoms, 405 k-points, 2,304-point k-mesh for the density of states): 38 s on 16 vCPUs (AMD EPYC)."]}}